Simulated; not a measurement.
{"formula": "Sc4SeS3", "space_group": "Cmmm", "property": "surface energy and work function", "of": {"face": "(0 1 0)", "terminations": ["Sc, with 2 S at 0.12 Å beneath it as cut", "Sc2SeS, with Sc at 2.52 Å beneath it as cut"]}, "method": {"name": "r²SCAN on a slab", "program": "dft", "known_error": "In our r²SCAN tests, work functions were 0.2 eV too low on average and up to 0.7 (37 faces of 16 crystals), and five elements' mean surface energies within 21% of measurement; compounds' are untested."}, "notes": ["The surface stress is rough: in our test on one face of a metal, it went from 0.8 to 1.9 N/m with the mesh and the thickness.", "The slab's two sides differ, so its energy and stress are their means, and any pair of numbers is in the order of the terminations.", "The slab is bare and stoichiometric. A learned potential (PET-OMat) chose its cut and starting positions, from which r²SCAN relaxed it, with its middle held. A reconstruction may have been missed, and no other thickness was tried."], "caution": "The crystal's structure or ground state is in some doubt; see the notes after the results.", "values": {"mean_surface_energy_J_per_m2": 0.61, "work_function_eV": [2.58, 2.93], "mean_tensile_surface_stress_averaged_over_directions_N_per_m": 2.1, "outer_atoms_move_out_from_slab_middle_A": [{"Sc": -0.26}, {"Sc": -0.25, "Se": 0.2, "S": 0.16}]}, "structure": {"cell": {"a": 7.48, "b": 10.549, "c": 3.724}, "sites": [["Sc", "4g", 0.2283, 0, 0], ["Sc", "4j", 0, 0.2384, 0.5], ["Se", "2c", 0.5, 0, 0.5], ["S", "2d", 0, 0, 0.5], ["S", "4e", 0.25, 0.25, 0]], "relaxed_in": "r²SCAN", "starting_structure": "a calculated one from the Alexandria database", "slab": {"atoms": 24, "thickness_A": 15.8, "surface_cell": {"a": 3.72, "b": 7.48, "gamma": 90.0}}}, "ground_state": {"method": "r²SCAN", "program": "dft", "energy_above_hull_meV_per_atom": 32, "magnetic_order": "none"}, "notes_on_the_results": {"notes": ["The cut breaks 14.4 Sc–Sc (3.56 Å), 10.8 Sc–S (2.52 to 2.64 Å) and 3.6 Sc–Se (2.76 Å) bonds per nm², for the two new faces together.", "The remaining notes are on the crystal's structure and ground state.", "Another structure of this formula, one built by analogy with a form of Y₄SeS₃, in space group P6_3/mmc, lies 21 meV per atom below the crystal."]}, "run_times": {"this_property": ["The learned potential PET-OMat, first guess at the structure, which DFT may not use (8 atoms): 8 s on 4 vCPUs (AMD EPYC).", "The learned potential PET-OMat, screening and relaxations of candidate slabs, 3 runs (at most 112 atoms): from 27 s (1 face) to 2.5 min (13 faces) on 16 vCPUs (AMD EPYC), summing to 4.1 min.", "r²SCAN relaxation in a fixed cell, 3 runs (cell with vacuum, 5 steps): from 23 s (32 atoms, 25 k-points) to 73 s (48 atoms, 30 k-points) on 16 vCPUs (AMD EPYC), summing to 2.0 min.", "r²SCAN single point, 6 runs: from 16 s (8 atoms, 1,560 k-points) to 61 s (48 atoms, 72 k-points, cell with vacuum) on 16 vCPUs (AMD EPYC), summing to 3.0 min.", "Together these used 2.4 vCPU-hours.", "These runs were for 3 cuts of its faces together."]}}